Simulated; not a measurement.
{"step": "TiBr4* + SiCl3* → TiBr3* + SiBrCl3*", "face": "TiSi(210)", "about": "Part of a network of reactions for the thermal atomic layer deposition of TiSi on itself. The slab was cut from the crystal at rev-vdW-DF2's lattice (a = 6.520, b = 3.632, c = 4.994 Å), and is 8.2 Å thick, with its lowest 56% of atoms held and Si outermost. In rev-vdW-DF2 it had the lowest surface energy of 38 endings of 9 low-index faces that aren't polar, each in its smallest cell, at chemical potentials midway between those of the film's equilibria with its two neighbouring solids. In rev-vdW-DF2's tests of this slab with Cl, CO and an adatom, a finer k-mesh than the energies' moved an energy of adsorption by up to 0.005 eV (0.3%), a wider cell (where the site was the same) by 0.006 eV (0.4%), and more held layers by 0.03 eV (1.6%), where the percentages are of those energies' mean size.", "method": "Plane-wave PAW DFT in our DFT code. rev-vdW-DF2 made the structures and vibrations, from starts that learned potentials proposed, and r²SCAN+rVV10, optB88-vdW and RPBE are single points on those structures. optB88-vdW is close kin to rev-vdW-DF2, so their agreement shows little, and RPBE has no dispersion, so it binds large fragments too weakly. A star marks what is adsorbed. Each fragment is alone in its cell on a clean face, where a film that grows is crowded and rough. Energies are electronic, with no zero-point energy unless they say so. The slab is Ti64Si64, with its lowest 72 atoms held, in a cell of 1.95 nm² by 25 Å, with a dipole correction. Its k-mesh is 2×2 shifted for structures and 2×2 shifted for energies, which are extrapolated from a Gaussian smearing of 0.2 eV. Each energy had a search for lower electronic states. rev-vdW-DF2's also tested for a magnet, and the other methods have spin only where it found one. Wavenumbers are with the slab held still, so by the reduced mass the stretch of a bond to one of its atoms is too low, by up to about half where that atom is much the lighter. Reactants and products are each at their lowest found, and apart, from runs that aren't among those timed here. For a metal complex that any cycle doses, a whole silane, H2, O2, O3 and N2O, that is only among the forms in which it lands from the gas. Atoms count as bonded within 1.22 times the sum of their covalent radii plus 0.1 Å, and hollows of different stacking aren't told apart.", "search": "The learned potential PET-MAD began 18 scans and 40 guesses with the bonds half made, and refined the lowest, which it also tried at 24 other places. Another learned potential climbed from 32 copies of the lowest tops. DFT tried 3 of the lowest paths, and a lower one may exist. Moves between sites and conformers are taken to be faster than the step. One calculator jumped between all these structures, which is the likely cause of any warning on its trajectory's energy.", "known_errors": ["Against 15 barriers of small molecules on Ru, Rh, Ir and NiAl, derived from measurements (three are those of functionals that match molecular beams, one of them RPBE), the mean absolute error was 0.41 eV (46% of the mean size) in rev-vdW-DF2, 0.50 (55%) in r²SCAN+rVV10, 0.35 (39%) in optB88-vdW and 0.16 (18%) in RPBE. On average rev-vdW-DF2 put the 7 from the gas 0.56 eV (77%) too low, the 5 splittings on the surface 0.29 eV (31%) too low and the 3 recombinations 0.28 eV (22%) too high. In rev-vdW-DF2, 29 differences between them of over 0.2 eV (0.87 on average) were 58% off, and 86% had the right sign. So rev-vdW-DF2 missed our pass mark (0.2 eV and 25%, with differences under 50% off and 85% right in sign). RPBE met it. Trends between faces are barely tested. No measured case had a halogen, a precursor or a large ligand, or was on Mo or a silicide.", "In all 26 whole reactions that were checked against tabulated enthalpies (of metal halides, carbonyls and RuO₄), all four methods put the way from the gaseous precursor to the film too far uphill, by a mean 1.6 to 1.9 eV a molecule (47% to 57% of the mean size). Their spread doesn't show this error, and how it's shared among the steps is unknown.", "A random 162 steps were searched again on PET-MAD alone, about three times as hard and from another seed. In rev-vdW-DF2 its top was over 0.1 eV lower (about 14% of a typical barrier) in 24, and that much higher in 11. Only 10 of the lower ones were converged saddles that lead to the products, and those were at most 0.5 eV lower.", "As a test of the program alone, VASP made r²SCAN+rVV10 single points on the same structures for 1099 steps of smaller fragments without spin. Its barriers differed from our DFT code's by a mean 0.004 eV (0.6% of their mean size), and by at most 0.03."], "outcome": "On the lowest proposed path DFT couldn't converge this step's saddle, so the barrier is only an estimate, which may be too high or too low. The top is no stationary point: DFT relaxed it with its reacting coordinates held where PET-MAD's path was highest, and with springs on any other bond within the adsorbate that was about to part. ", "reaction_energy_eV": {"rev-vdW-DF2": 1.55, "r²SCAN+rVV10": 1.3, "optB88-vdW": 1.48, "RPBE": 0.72, "range": "0.83 eV, 66% of their mean size (0.25 eV without RPBE)", "signs": "agree"}, "in_rev-vdW-DF2": {"apart": {"TiBr4*": "Ti to 2 Si and 3 Ti; Br to 1 Ti (×4)", "SiCl3*": "Cl to 1 Ti (×2); Si to 1 Ti", "TiBr3*": "Ti to 2 Si and 3 Ti; Br to 1 Ti (×3)", "SiBrCl3*": "Br to 1 Ti"}, "at_the_top": {"bonds_to_the_slab_Å": {"Ti1–Si(s)": [2.47, 2.69], "Ti1–Ti(s)": [3.18, 3.19, 3.3], "Br2–Ti(s)": [2.85], "Br3–Ti(s)": [2.67], "Br4–Ti(s)": [2.71], "Br5–Ti(s)": [2.59], "Cl6–Ti(s)": [2.52], "Si7–Si(s)": [2.45]}, "own_bonds_Å": {"Ti1–Br2": 2.55, "Ti1–Br3": 2.5, "Ti1–Br5": 2.5, "Br4–Si7": 2.76, "Cl6–Si7": 2.25, "Si7–Cl8": 2.08, "Si7–Cl9": 2.11}, "bader_charge_e": -1.29, "bader_charges_e": {"Ti1": 1.4, "Br2": -0.58, "Br3": -0.58, "Br4": -0.56, "Br5": -0.57, "Cl6": -0.71, "Si7": 1.75, "Cl8": -0.71, "Cl9": -0.73}, "work_function_eV": {"clean": 4.58, "with_it": 4.89}, "d_band_centre_of_the_bonded_atoms_when_clean_eV": 1.03, "largest_move_of_a_slab_atom_Å": 0.23, "wavenumbers_cm-1": "61i 41 46 53 65 66 72 73 79 93 104 107 114 116 127 132 145 155 178 193 211 241 269 286 299 455 509", "structure_Å": "Ti1 0.00 0.00 1.57; Br2 -2.19 -1.19 2.09; Br3 2.06 -1.15 2.38; Br4 2.56 2.36 1.90; Br5 -1.12 2.11 2.32; Cl6 0.76 7.01 2.13; Si7 1.51 4.89 2.23; Cl8 0.73 4.44 4.10; Cl9 3.51 5.47 2.59; Si(s) 0.11 0.25 -0.88; Ti(s) -2.32 -0.61 -0.70; Ti(s) -1.20 2.32 -0.26; Ti(s) 2.33 -1.13 -0.28; Si(s) -0.09 -2.06 -0.15; Ti(s) 1.96 2.05 -0.72; Ti(s) 1.30 6.83 -0.33; Si(s) 0.47 4.28 0.09"}}, "notes": ["SiBrCl3* is taken as it lands from the gas, with no full bond from its Si to the slab. A form with one may be much lower, and may be the one in which it lands on another face.", "Whatever has over nine atoms other than H, or touched its own image, is in a wider cell than the rest. Each energy is taken against its own cell's clean slab.", "In rev-vdW-DF2, r²SCAN+rVV10, optB88-vdW the top lies below the reactants or the products, so the barrier is only the rise to the higher of those."], "run_times": ["a search for a fragment's poses with the learned potential PET-MAD (133 atoms): 1,362 s on 16 vCPUs (AMD EPYC).", "a search for a step's saddles with the learned potential PET-MAD (137 atoms): 1,581 s on 16 vCPUs (AMD EPYC).", "rev-vdW-DF2 search for a saddle and its ends in our DFT code, with the learned potential PET-MAD choosing the steps (137 atoms): 2,752 s on 16 vCPUs (AMD EPYC).", "rev-vdW-DF2 relaxation of a slab in our DFT code (128 atoms): 98 s on 16 vCPUs (AMD EPYC).", "rev-vdW-DF2 single point on a slab in our DFT code, with a search for lower electronic states, 3 runs (128 to 137 atoms): 214 to 791 s each on 16 vCPUs (AMD EPYC, Intel Xeon).", "r²SCAN+rVV10 single point on a slab in our DFT code, with a search for lower electronic states, 2 runs (128 to 137 atoms): 174 to 248 s each on 16 vCPUs (AMD EPYC, Intel Xeon).", "optB88-vdW single point on a slab in our DFT code, with a search for lower electronic states, 2 runs (128 to 137 atoms): 58 to 131 s each on 16 vCPUs (AMD EPYC, Intel Xeon).", "RPBE single point on a slab in our DFT code, with a search for lower electronic states, 2 runs (128 to 137 atoms): 44 to 49 s each on 16 vCPUs (AMD EPYC).", "searches for saddles and their ends with a learned potential, and not DFT (137 atoms): 26 s on one shared H100.", "rev-vdW-DF2 force constants of an adsorbate by finite differences in our DFT code, 2 runs (137 atoms): 1,076 to 2,274 s each on 16 vCPUs (AMD EPYC, Intel Xeon)."]}